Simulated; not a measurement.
{"formula": "CrTaO4", "space_group": "P2/c", "property": "magnetic ordering temperature, exchange couplings and magnons", "method": {"name": "r²SCAN+U (U = 1 eV on Cr) fit to collinear orders' energies, with a classical Monte Carlo", "program": "The DFT code and UppASD 6.0.2", "known_error": "On oxides and fluorides with a U it was mostly too low, and came within a quarter of the measured ordering temperature for 7 of 9 in our first test but only 1 of 11 in a second, where it gave 0.1 to 2 times the measured one, and it was far too high for a ferromagnetic iodide."}, "notes": ["The couplings are from the energies of collinear orders, with the relaxed crystal held. 21 runs were made, in cells of up to 24 atoms. The k-meshes have 36 to 72 points.", "The magnons are from linear spin-wave theory without anisotropy.", "The Curie–Weiss temperature is much rougher than an ordering temperature, and can have the wrong sign where couplings compete.", "A coupling's neighbours are the number of such pairs that an atom of its first site has, on average.", "With the same couplings, quantum spins S would have mean-field and Curie–Weiss temperatures (S + 1)/S times as large as these classical ones.", "With a U the couplings and magnons may still be too strong. Classical spins order too low, which can hide that in the temperature.", "The values leave out spin–orbit coupling.", "The remaining notes are on the crystal's structure and ground state.", "In our tests on oxides, the gap in r²SCAN with a U missed measured ones by 0.5 eV on average, and was about as often too wide as too narrow.", "r²SCAN+U can choose the wrong magnetic order, or give one to a crystal that really has none."], "values": {"neel_temperature_K": 16, "mean_field_temperature_K": 26, "curie_weiss_temperature_K": 12, "model_keeps_the_order": true, "magnon_bandwidth_meV": 7.5, "fastest_magnon_speed_km_per_s": 0.97, "slowest_magnon_speed_km_per_s": 0.74, "mean_spins_with_what_they_induce_μB": {"Cr": 3.0}, "chief_couplings": [{"pair": "Cr–Cr", "distance_Å": 3.01, "neighbours": 2, "spins": "parallel", "J_meV": 2.3}, {"pair": "Cr–Cr", "distance_Å": 4.58, "neighbours": 2, "spins": "opposed", "J_meV": -0.39}, {"pair": "Cr–Cr", "distance_Å": 4.65, "neighbours": 2, "spins": "parallel", "J_meV": 0.04}, {"pair": "Cr–Cr", "distance_Å": 5.02, "neighbours": 2, "spins": "parallel", "J_meV": 0.26}, {"pair": "Cr–Cr", "distance_Å": 5.46, "neighbours": 2, "spins": "opposed", "J_meV": 0.05}, {"pair": "Cr–Cr", "distance_Å": 5.58, "neighbours": 2, "spins": "parallel", "J_meV": -0.14}, {"pair": "Cr–Cr", "distance_Å": 6.51, "neighbours": 2, "spins": "opposed", "J_meV": -0.49}, {"pair": "Cr–Cr", "distance_Å": 6.76, "neighbours": 2, "spins": "opposed", "J_meV": 0.06}, {"pair": "Cr–Cr", "distance_Å": 7.22, "neighbours": 4, "spins": "opposed", "J_meV": -0.08}]}, "structure": {"cell": {"a": 4.585, "b": 5.579, "c": 5.015, "beta": 90.54}, "sites": [["Cr", "2e", 0, 0.149, 0.25], ["Ta", "2f", 0.5, 0.6739, 0.25], ["O", "4g", 0.2292, 0.1139, 0.9174], ["O", "4g", 0.2733, 0.3856, 0.4204]], "relaxed_in": "r²SCAN+U (U = 1 eV on Cr)", "starting_structure": "a calculated one from the Alexandria database"}, "ground_state": {"method": "r²SCAN+U", "program": "dft", "energy_above_hull_meV_per_atom": 0, "magnetic_order": "antiferromagnetic"}, "notes_on_the_results": {"notes": ["They are fitted to E = −Σ J e·e over pairs of unit vectors, so a positive J favours parallel spins. There are 9 couplings, out to 7.2 Å, which take in those of longer bonds. The fit has no separate term for 3 bonds within that reach, the shortest at 5.50 Å, so their couplings are either missing or taken in by others. The fit misses the energies by 0.03 meV per spin, where those energies span 6.0 meV per spin.", "All of one atom's couplings add up to: Cr +6.79 meV. In such a sum each counts as positive where it favours this order. In the model, parallel spins lie 1.9 meV per spin above this order, with the structure held.", "In the model this order is stable against every small turn, so no spiral, canting or other order lies lower."]}, "run_times": {"this_property": ["r²SCAN+U single point, 14 runs (spin-polarised): from 17 s (12 atoms, 72 k-points) to 38 s (24 atoms, 36 k-points) on 4 vCPUs (AMD EPYC), summing to 6.3 min.", "r²SCAN+U single point, 7 runs (24 atoms, spin-polarised): from 8 s (45 k-points) to 12 s (40 k-points) on 16 vCPUs (AMD EPYC), summing to 68 s.", "UppASD, classical Heisenberg Monte Carlo temperature scan with the model's ground state and spin waves (4 spins and 40 couplings per cell, supercells of some thousands of spins): 14 s on 16 vCPUs (Intel Xeon).", "Together these used 47 vCPU-minutes."]}}